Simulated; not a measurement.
{"series": "Mo(CH2CHCH2)Cp(CO)* (Cp is cyclopentadienyl, C5H5), on the clean faces of conductors", "what_changes": "the face", "about": "These values are gathered from the members' own records, and the series may have further members that aren't given here. A pair of members is compared in the methods that have both. The methods disagree on it if two put it in opposite orders, each by more than any stated margin, and it's otherwise too close to tell if one is within that margin. Signs are counted likewise. A percentage is null where the mean size is within the margin. Agreement between methods doesn't show that they're right.", "quantities": [{"quantity": "the energy of Mo(solid) + 9 CH4(g) + H2O(g) → Mo(CH2CHCH2)Cp(CO)* + 14 H2(g), in eV", "methods_and_checks": ["Plane-wave PAW DFT. rev-vdW-DF2 made the structures and vibrations, from starts that learned potentials proposed, and r²SCAN+rVV10, optB88-vdW and RPBE are single points on those structures. optB88-vdW is close kin to rev-vdW-DF2, so their agreement shows little, and RPBE has no dispersion, so it binds large fragments too weakly. A star marks what is adsorbed. Each fragment is alone in its cell on a clean face, where a film that grows is crowded and rough. Energies are electronic, with no zero-point energy unless they say so. Against 9 binding energies of H, O and small molecules on Ru, Rh and Ir, derived from measurements, the mean absolute error was 0.33 eV (29% of the mean size) in rev-vdW-DF2, 0.49 (43%) in r²SCAN+rVV10, 0.33 (29%) in optB88-vdW and 0.29 (25%) in RPBE. In rev-vdW-DF2, all of them were too strong. RPBE's error is mostly that of NH₃ and two alkanes, which it binds too weakly or not at all. In rev-vdW-DF2, 7 differences between them of over 0.2 eV (0.61 on average) were 25% off, and 100% had the right sign. So rev-vdW-DF2 missed our pass mark (0.2 eV and 25%, with differences under 50% off and 85% right in sign). Trends between faces are barely tested. No measured case had a halogen, a precursor or a large ligand, or was on Mo or a compound. In all 26 whole reactions that were checked against tabulated enthalpies (of metal halides, carbonyls and RuO₄), all four methods put the way from the gaseous precursor to the film too far uphill, by a mean 1.6 to 1.9 eV a molecule (47% to 57% of the mean size). Their spread doesn't show this error, and how it's shared among the steps is unknown."], "members": [{"member": "Mo(110)", "note": "In DFT 1 of its 4 starts didn't stay whole, and the lowest of those became MoCp(CO)* + CH2CHCH2*, so this minimum may be a high and short-lived one, whose energy is no guide to how strongly the face binds it.", "rev-vdW-DF2": 6.53, "r²SCAN+rVV10": 7.4, "optB88-vdW": 6.54, "RPBE": 9.85}, {"member": "Mo(111)", "note": "It has a ring that lies on the slab, and holds its Mo by only one carbon, so it's well on the way to splitting.", "rev-vdW-DF2": 6.39, "r²SCAN+rVV10": 7.18, "optB88-vdW": 6.49, "RPBE": 9.99}, {"member": "Mo(321)", "note": "It has a ring that lies on the slab, and holds its Mo by only one carbon, so it's well on the way to splitting.", "rev-vdW-DF2": 5.59, "r²SCAN+rVV10": 6.2, "optB88-vdW": 5.78, "RPBE": 9.21}], "agreement": {"margin": 0.05, "all methods but RPBE": {"on_each_member's_sign": {"agree": 3, "disagree": 0}, "on_each_pair's_order": {"agree": 2, "disagree": 0, "too_close_to_tell": 1}}, "all methods": {"on_each_member's_sign": {"agree": 3, "disagree": 0}, "on_each_pair's_order": {"agree": 2, "disagree": 1}}, "r²SCAN+rVV10 against rev-vdW-DF2": {"on_each_member's_sign": {"agree": 3, "disagree": 0}, "on_each_pair's_order": {"agree": 3, "disagree": 0}, "mean_difference": 0.757, "mean_absolute_difference_as_percent_of_the_mean_size": 12.3, "mean_absolute_difference_in_changes_between_members_as_percent_of_their_mean_size": 27.7}, "optB88-vdW against rev-vdW-DF2": {"on_each_member's_sign": {"agree": 3, "disagree": 0}, "on_each_pair's_order": {"agree": 2, "disagree": 0, "too_close_to_tell": 1}, "mean_difference": 0.1, "mean_absolute_difference_as_percent_of_the_mean_size": 1.6, "mean_absolute_difference_in_changes_between_members_as_percent_of_their_mean_size": 19.1}, "RPBE against rev-vdW-DF2": {"on_each_member's_sign": {"agree": 3, "disagree": 0}, "on_each_pair's_order": {"agree": 2, "disagree": 1}, "mean_difference": 3.51, "mean_absolute_difference_as_percent_of_the_mean_size": 56.9, "mean_absolute_difference_in_changes_between_members_as_percent_of_their_mean_size": 31.9}}}]}